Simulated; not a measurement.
{"formula": "Ti6TaAl3", "space_group": "P2_1/m", "property": "altermagnetism and spin splitting", "method": {"name": "r²SCAN", "program": "dft", "known_error": "Its classing of a given order agreed with a second analysis for all 137 antiferromagnets in our tests, so it is as sure as the calculated order and structure."}, "notes": ["The values leave out spin–orbit coupling.", "The remaining notes are on the crystal's structure and ground state.", "r²SCAN can give a metal moments that are too large, or that the real one lacks, and can choose the wrong order."], "caution": "The crystal's structure or ground state is in some doubt; see the notes after the results.", "structure": {"cell": {"a": 7.76, "b": 4.629, "c": 9.953, "beta": 110.71}, "sites": [["Ti", "2e", 0.0437, 0.25, 0.4214], ["Ti", "2e", 0.2454, 0.25, 0.0186], ["Ti", "2e", 0.3508, 0.25, 0.3196], ["Ti", "2e", 0.4187, 0.25, 0.6137], ["Ti", "2e", 0.6509, 0.25, 0.2228], ["Ti", "2e", 0.8477, 0.25, 0.8283], ["Ta", "2e", 0.5438, 0.25, 0.9127], ["Al", "2e", 0.1364, 0.25, 0.724], ["Al", "2e", 0.735, 0.25, 0.5314], ["Al", "2e", 0.9411, 0.25, 0.1239]], "relaxed_in": "r²SCAN", "starting_structure": "a calculated one from the Alexandria database"}, "values": {"is_altermagnet": false, "largest_spin_moment_within_a_sphere_μB": 0.99}, "ground_state": {"method": "r²SCAN", "program": "dft", "energy_above_hull_meV_per_atom": 57, "magnetic_order": "antiferromagnetic"}, "notes_on_the_results": {"notes": ["In the calculated order, spins are opposed in all of the Ti3–Ti3 pairs at 4.21 Å and in none at 4.63 Å. An element's sites are numbered as they come in the structure. The real crystal's pattern can be another.", "It isn't an altermagnet, since a translation takes one spin's atoms to the other's, which makes the two spins' bands the same at every k-point. None of the orders that were searched is one.", "The remaining notes are on the crystal's structure and ground state.", "Against the structure on which the magnetic orders were first compared, the lowest one's relaxation strains the crystal by up to 1.7% and shifts atoms by up to 0.09 Å."]}}